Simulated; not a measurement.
{"material": "Hf₂Au on O-terminated diamond(111)", "family": "contacts to diamond", "design": {"semiconductor": "diamond", "face": "(111)", "contact": "Hf2Au", "termination": "O"}, "name": "Hf₂Au on O-terminated diamond(111)", "semiconductor": "diamond", "semiconductor_face": "(111)", "contact": "Hf2Au", "contact_structure": "relaxed from COD 1510176", "contact_space_group": "I4/mmm", "spin": "none, so any magnetic order is left out", "terminating_element": "O", "segregated_element": null, "method": "Periodic cells of alternating semiconductor and contact, each with two interfaces and its own orientation of the contact, which takes the strain. The learned potential PET-MAD chose each cell's endings and arrangement. Our DFT code then relaxed all but the semiconductor's middle in r²SCAN (PAW, 480 eV). A barrier joins r²SCAN's Fermi level to the bulk's HSE06 band edges through the electrostatic potential in that middle, with spin–orbit coupling in the valence edge. It and the interface energy are means of the cell's two interfaces. The interface energy is against the bulk semiconductor and the strained contact, whose strain energy is the learned potential's, at the chemical potentials given, which are in the middle of any range that is left free, and against the pure element for any added atoms. That with no reservoir has each cell at the potentials that favour it least, of those that the two crystals allow. A relaxation has settled once its forces are under 0.12 eV/Å and the next step promises under 0.03 eV, or once they are under 0.35 eV/Å and two steps have gained under 0.03 eV.", "check_against_measurements": {"summary": "This method failed its comparison with measurements on such contacts. Against published hole barriers of 38 contacts on bare or terminated diamond, it was 0.62 eV off (root mean square), and 0.31 eV too high on average. The difference between two contacts or terminations was 0.66 eV off, which ties with the 0.67 eV of predicting none. Compounds and interface energies are unchecked. That comparison came before terminated faces were made to keep their order, and a rerun of most of those cases was no better. The calculated gap is 5.30 eV, against a measured 5.47 (as quoted by Baumann and Nemanich, Journal of Applied Physics 83, 2072, 1998). So these values are this method's, and aren't known to be a real contact's.", "properties": {}}, "notes": ["with one cell, the barrier is that of the arrangement found, and another search could give a different one", "the interface energy includes the added atoms' binding, against their own gas or crystal, so it can be negative", "every interface is clean and at 0 K; the search lets the outer 3 to 4 Å of each crystal mix, which for a reactive metal can take up most or all of the contact, as that may be only 11 Å thick", "the search is short and can miss the lowest arrangement, and the barriers have no image lowering or band bending", "the k-mesh is shifted to leave out the zone's centre, so states at a band's very edge aren't sampled; a negative barrier means that the Fermi level lies in the band, and its size is rough", "VASP supplied the band edges' small steps from the k-mesh to the true extrema, and the spin–orbit shift", "each face has one terminating atom for each of its outer atoms, and the search favoured arrangements that keep that layer on it under the contact"], "electron_barrier_eV": 3.2, "hole_barrier_eV": 2.1, "hse06_band_gap_eV": 5.3, "interface_energy_J_per_m2": -7.22, "interface_energy_with_no_reservoir_J_per_m2": -7.22, "values_are": "means over the cells", "cells_without_a_result": 0, "barrier_standard_error_eV": 0.52, "barrier_standard_error_is": "from the 0.52 eV by which such a contact's cells usually scatter", "chemical_potentials_against_the_elements_eV": {"C": 0.0, "Hf": -0.35, "Au": -0.69}, "cells": [{"contact_face": "(001)", "contact_strains_percent": [-0.7, -4.5], "area_angstrom2": 49.4, "formula": "C198Au15Hf30O18", "electron_barrier_eV": 3.2, "hole_barrier_eV": 2.1, "interface_energy_J_per_m2": -7.22, "k_mesh": [6, 2, 1], "largest_force_eV_per_angstrom": 0.29, "relaxation_settled": true, "thickest_mixed_layer_angstrom": 0.0, "contact_atoms": 45, "contact_atoms_over_3.6_angstrom_from_the_semiconductors": 35, "structure_from_the_learned_potential": {"lattice_angstrom": [[0.0, 4.361, 0.0], [-11.33, -2.18, 0.0], [-1.306, 1.439, 42.546]], "species": ["Au", "Au", "Au", "Au", "Au", "Hf", "Hf", "Hf", "Hf", "Hf", "O", "O", "O", "O", "O", "O", "O", "O", "O", "C", "C", "C", "C", "C", "C", "C", "C", "C", "C", "C", "C", "C", "C", "C", "C", "C", "C", "C", "C", "C", "C", "C", "C", "C", "C", "C", "C", "C", "C", "C", "C", "C", "C", "C", "C", "C", "C", "C", "C", "C", "C", "C", "C", "C", "C", "C", "C", "C", "C", "C", "C", "C", "C", "C", "C", "C", "C", "C", "C", "C", "C", "C", "C", "C", "C", "C", "C", "C", "C", "C", "C", "C", "C", "C", "C", "C", "C", "C", "C", "C", "C", "C", "C", "C", "C", "C", "C", "C", "C", "C", "C", "C", "C", "C", "C", "C", "C", "C", "C", "C", "C", "C", "C", "C", "C", "C", "C", "C", "C", "C", "C", "C", "C", "C", "C", "C", "C", "C", "C", "C", "C", "C", "C", "C", "C", "C", "C", "C", "C", "C", "C", "C", "C", "C", "C", "C", "C", "C", "C", "C", "C", "C", "C", "C", "C", "C", "C", "C", "C", "C", "C", "C", "C", "C", "C", "C", "C", "C", "C", "C", "C", "C", "C", "C", "C", "C", "C", "C", "C", "C", "C", "C", "C", "C", "C", "C", "C", "C", "C", "C", "C", "C", "C", "C", "C", "C", "C", "C", "C", "C", "C", "C", "C", "C", "C", "C", "C", "O", "O", "O", "O", "O", "O", "O", "O", "O", "Hf", "Hf", "Hf", "Hf", "Hf", "Au", "Au", "Au", "Au", "Au", "Hf", "Hf", "Hf", "Hf", "Hf", "Hf", "Hf", "Hf", "Hf", "Hf", "Au", "Au", "Au", "Au", "Au", "Hf", "Hf", "Hf", "Hf", "Hf", "Hf", "Hf", "Hf", "Hf", "Hf"], "cartesian_positions_angstrom": [[-10.787, 1.119, -15.207], [-1.72, 1.133, -15.201], [-8.526, -1.147, -15.19], [-3.983, 3.209, -15.185], [-6.255, 1.173, -15.179], [-10.813, -1.066, -13.343], [-8.568, 1.036, -13.343], [-1.684, 3.31, -13.34], [-3.952, 1.027, -13.339], [-6.266, -1.005, -13.332], [-5.058, -0.003, -11.96], [-7.522, -0.012, -11.958], [-2.589, 0.046, -11.949], [-9.997, 0.065, -11.945], [-0.093, 4.284, -11.922], [-1.171, 2.104, -11.91], [-8.88, 2.26, -11.9], [-3.734, 2.255, -11.89], [-6.312, 2.137, -11.876], [-10.052, 0.014, -10.533], [-7.544, -0.003, -10.537], [-2.535, 0.01, -10.535], [-5.041, 0.001, -10.536], [-0.027, 4.341, -10.522], [-1.236, 2.16, -10.519], [-8.831, 2.201, -10.518], [-3.765, 2.197, -10.511], [-6.298, 2.17, -10.504], [-8.805, 0.734, -10.019], [-3.782, 0.73, -10.017], [-10.084, -1.448, -10.017], [-2.509, 2.912, -10.017], [-5.035, 2.912, -10.007], [-7.558, -1.451, -10.008], [-6.296, 0.722, -10.007], [-11.323, 0.72, -10.005], [-1.268, 0.719, -10.004], [-8.809, 0.73, -8.475], [-5.035, 2.913, -8.467], [-3.785, 0.728, -8.474], [-10.079, -1.456, -8.473], [-2.512, 2.908, -8.475], [-7.559, -1.449, -8.47], [-6.293, 0.719, -8.469], [-11.33, 0.725, -8.466], [-1.262, 0.724, -8.465], [-10.073, 1.451, -7.958], [-8.818, -0.723, -7.958], [-3.773, 3.637, -7.958], [-1.261, 3.634, -7.951], [-11.329, -0.727, -7.954], [-7.551, 1.454, -7.956], [-2.522, 1.451, -7.959], [-5.039, 1.456, -7.954], [-6.298, -0.729, -7.949], [-10.068, 1.454, -6.419], [-11.334, -0.73, -6.415], [-1.257, 3.637, -6.414], [-8.813, -0.722, -6.418], [-3.776, -0.729, -6.419], [-7.556, 1.453, -6.415], [-2.515, 1.454, -6.417], [-5.036, 1.456, -6.414], [-6.294, -0.728, -6.413], [-5.034, 0.001, -5.904], [-3.775, 2.18, -5.906], [0.003, 4.359, -5.9], [-7.552, -0.0, -5.902], [-2.52, -0.001, -5.904], [-6.296, 2.18, -5.906], [-10.074, -0.001, -5.905], [-8.813, 2.185, -5.904], [-1.258, 2.185, -5.902], [-5.033, 0.0, -4.362], [-8.812, 2.182, -4.363], [-7.552, -0.0, -4.363], [-3.776, 2.182, -4.368], [-2.517, 0.004, -4.364], [0.003, -0.001, -4.361], [-10.07, 0.0, -4.364], [-6.294, 2.181, -4.366], [-1.258, 2.181, -4.361], [-5.034, 2.907, -3.85], [-2.519, 2.91, -3.852], [-3.776, 0.73, -3.852], [0.002, 2.906, -3.849], [-1.257, 0.726, -3.85], [-8.81, 0.728, -3.852], [-10.069, -1.452, -3.849], [-6.294, 0.727, -3.852], [-7.554, -1.453, -3.85], [-5.036, 2.907, -2.313], [-2.518, 2.907, -2.313], [-3.777, 0.727, -2.313], [0.0, 2.907, -2.313], [-1.259, 0.727, -2.313], [-8.812, 0.727, -2.313], [-10.071, -1.454, -2.313], [-6.294, 0.727, -2.313], [-7.553, -1.454, -2.313], [-3.777, -0.727, -1.799], [-1.259, 3.634, -1.799], [-2.518, 1.454, -1.799], [-10.071, 1.454, -1.799], [0.0, 1.454, -1.799], [-7.553, 1.454, -1.799], [-8.812, -0.727, -1.799], [-5.036, 1.454, -1.799], [-6.294, -0.727, -1.799], [-3.777, -0.727, -0.257], [-1.259, 3.634, -0.257], [-2.518, 1.454, -0.257], [-10.071, 1.454, -0.257], [0.0, 1.454, -0.257], [-7.553, 1.454, -0.257], [-8.812, -0.727, -0.257], [-5.036, 1.454, -0.257], [-6.294, -0.727, -0.257], [-2.518, 0.0, 0.257], [0.0, 4.361, 0.257], [-1.259, 2.18, 0.257], [-8.812, 2.18, 0.257], [-10.071, 0.0, 0.257], [-6.294, 2.18, 0.257], [-7.553, 0.0, 0.257], [-3.777, 2.18, 0.257], [-5.036, 0.0, 0.257], [-2.518, 0.0, 1.799], [0.0, 4.361, 1.799], [-1.259, 2.18, 1.799], [-8.812, 2.18, 1.799], [-10.071, 0.0, 1.799], [-6.294, 2.18, 1.799], [-7.553, 0.0, 1.799], [-3.777, 2.18, 1.799], [-5.036, 0.0, 1.799], [-1.259, 0.727, 2.313], [-10.071, -1.454, 2.313], [0.0, 2.907, 2.313], [-7.553, -1.454, 2.313], [-8.812, 0.727, 2.313], [-5.036, 2.907, 2.313], [-6.294, 0.727, 2.313], [-2.518, 2.907, 2.313], [-3.777, 0.727, 2.313], [-1.261, 0.728, 3.851], [-10.071, -1.457, 3.851], [-0.002, 2.906, 3.849], [-7.554, -1.455, 3.852], [-8.81, 0.725, 3.851], [-5.036, 2.905, 3.848], [-6.294, 0.726, 3.853], [-2.515, 2.905, 3.851], [-3.775, 0.724, 3.851], [-3.776, -0.731, 4.364], [-10.071, 1.45, 4.364], [-1.258, 3.636, 4.363], [-11.33, -0.728, 4.362], [-2.52, 1.453, 4.365], [-5.033, 1.452, 4.363], [-8.814, -0.728, 4.365], [-7.553, 1.453, 4.364], [-6.293, -0.728, 4.364], [-10.066, 1.453, 5.906], [-2.513, 1.457, 5.905], [-11.332, -0.735, 5.903], [-3.778, 3.628, 5.904], [-1.263, 3.635, 5.902], [-6.291, -0.727, 5.904], [-5.043, 1.454, 5.904], [-7.556, 1.45, 5.904], [-8.814, -0.727, 5.904], [0.001, 4.352, 6.418], [-8.81, 2.183, 6.42], [-6.301, 2.181, 6.42], [-7.553, -0.004, 6.415], [-2.523, 0.002, 6.413], [-10.076, -0.002, 6.416], [-1.255, 2.183, 6.417], [-3.779, 2.173, 6.414], [-5.031, -0.0, 6.417], [-8.816, 2.18, 7.958], [-7.557, -0.003, 7.953], [-6.295, 2.176, 7.958], [-10.074, 0.001, 7.957], [-2.517, -0.001, 7.953], [0.001, 4.359, 7.958], [-1.265, 2.176, 7.954], [-3.778, 2.18, 7.956], [-5.032, -0.004, 7.959], [-7.554, -1.453, 8.466], [-10.07, -1.452, 8.472], [-1.256, 0.725, 8.472], [-5.04, 2.903, 8.473], [-2.523, 2.909, 8.472], [-0.012, 2.902, 8.472], [-8.814, 0.724, 8.469], [-3.769, 0.725, 8.473], [-6.295, 0.72, 8.466], [-7.554, -1.451, 10.004], [-1.25, 0.732, 10.011], [-6.292, 0.718, 10.004], [-2.528, 2.911, 10.008], [-8.815, 0.72, 10.006], [-10.064, -1.459, 10.015], [-5.042, 2.902, 10.015], [-0.012, 2.904, 10.015], [-3.767, 0.724, 10.017], [-7.552, 1.464, 10.499], [-10.085, 1.437, 10.51], [-5.023, 1.438, 10.51], [-1.287, 3.651, 10.522], [-2.492, 1.472, 10.523], [-6.304, -0.73, 10.532], [-11.309, -0.739, 10.532], [-8.803, -0.73, 10.534], [-3.797, 3.621, 10.529], [-7.549, 1.497, 11.871], [-10.122, 1.39, 11.889], [-4.983, 1.386, 11.89], [-1.354, 3.707, 11.916], [-2.422, 1.527, 11.919], [-3.851, 3.579, 11.945], [-11.251, -0.777, 11.948], [-6.322, -0.72, 11.956], [-8.787, -0.722, 11.959], [-7.559, 0.28, 13.328], [-9.876, -1.753, 13.34], [-5.249, 2.605, 13.34], [-2.997, 0.33, 13.344], [-0.807, 2.505, 13.343], [-7.562, 2.464, 15.176], [-9.833, 0.423, 15.182], [-5.293, 0.42, 15.185], [-0.765, 0.321, 15.207], [-3.031, 2.51, 15.209], [-7.562, 0.35, 17.21], [-5.301, 2.542, 17.216], [-0.76, 2.532, 17.218], [-9.822, -1.819, 17.215], [-3.033, 0.352, 17.218], [-9.826, 0.357, 19.316], [-7.562, 2.534, 19.316], [-3.031, 2.535, 19.317], [-0.762, 0.354, 19.317], [-5.298, 0.357, 19.316], [-0.763, 2.537, 21.275], [-9.827, -1.824, 21.276], [-5.295, 2.537, 21.275], [-3.029, 0.357, 21.274], [-7.561, 0.357, 21.275], [-9.825, 0.355, 23.237], [-7.56, 2.538, 23.238], [-3.03, 2.538, 23.236], [-0.762, 0.356, 23.237], [-5.296, 0.355, 23.237], [-0.761, 2.538, 25.336], [-9.822, -1.831, 25.336], [-5.298, 2.53, 25.337], [-3.032, 0.36, 25.335], [-7.559, 0.363, 25.341]]}, "structure_relaxed_in_r2scan": {"lattice_angstrom": [[0.0, 4.361, 0.0], [-11.33, -2.18, 0.0], [-1.311, 1.441, 42.776]], "species": ["Au", "Au", "Au", "Au", "Au", "Hf", "Hf", "Hf", "Hf", "Hf", "O", "O", "O", "O", "O", "O", "O", "O", "O", "C", "C", "C", "C", "C", "C", "C", "C", "C", "C", "C", "C", "C", "C", "C", "C", "C", "C", "C", "C", "C", "C", "C", "C", "C", "C", "C", "C", "C", "C", "C", "C", "C", "C", "C", "C", "C", "C", "C", "C", "C", "C", "C", "C", "C", "C", "C", "C", "C", "C", "C", "C", "C", "C", "C", "C", "C", "C", "C", "C", "C", "C", "C", "C", "C", "C", "C", "C", "C", "C", "C", "C", "C", "C", "C", "C", "C", "C", "C", "C", "C", "C", "C", "C", "C", "C", "C", "C", "C", "C", "C", "C", "C", "C", "C", "C", "C", "C", "C", "C", "C", "C", "C", "C", "C", "C", "C", "C", "C", "C", "C", "C", "C", "C", "C", "C", "C", "C", "C", "C", "C", "C", "C", "C", "C", "C", "C", "C", "C", "C", "C", "C", "C", "C", "C", "C", "C", "C", "C", "C", "C", "C", "C", "C", "C", "C", "C", "C", "C", "C", "C", "C", "C", "C", "C", "C", "C", "C", "C", "C", "C", "C", "C", "C", "C", "C", "C", "C", "C", "C", "C", "C", "C", "C", "C", "C", "C", "C", "C", "C", "C", "C", "C", "C", "C", "C", "C", "C", "C", "C", "C", "C", "C", "C", "C", "C", "C", "C", "O", "O", "O", "O", "O", "O", "O", "O", "O", "Hf", "Hf", "Hf", "Hf", "Hf", "Au", "Au", "Au", "Au", "Au", "Hf", "Hf", "Hf", "Hf", "Hf", "Hf", "Hf", "Hf", "Hf", "Hf", "Au", "Au", "Au", "Au", "Au", "Hf", "Hf", "Hf", "Hf", "Hf", "Hf", "Hf", "Hf", "Hf", "Hf"], "cartesian_positions_angstrom": [[-10.788, 1.107, -15.224], [-1.718, 1.121, -15.218], [-8.525, -1.143, -15.207], [-3.979, 3.212, -15.204], [-6.256, 1.148, -15.196], [-10.808, -1.072, -13.379], [-8.566, 1.024, -13.366], [-1.682, 3.308, -13.374], [-3.946, 1.017, -13.362], [-6.261, -1.011, -13.34], [-5.05, -0.007, -11.957], [-7.514, -0.012, -11.953], [-2.583, 0.033, -11.952], [-9.99, 0.042, -11.947], [-0.079, 4.292, -11.931], [-1.188, 2.109, -11.922], [-8.856, 2.249, -11.906], [-3.74, 2.245, -11.899], [-6.299, 2.12, -11.879], [-10.051, 0.007, -10.543], [-7.542, -0.001, -10.542], [-2.534, 0.008, -10.545], [-5.04, -0.001, -10.545], [-0.021, 4.35, -10.537], [-1.241, 2.17, -10.534], [-8.826, 2.19, -10.527], [-3.769, 2.193, -10.524], [-6.297, 2.171, -10.512], [-8.805, 0.729, -10.027], [-3.782, 0.73, -10.024], [-10.077, -1.452, -10.028], [-2.514, 2.911, -10.026], [-5.036, 2.911, -10.011], [-7.557, -1.451, -10.014], [-6.291, 0.722, -10.011], [-11.323, 0.723, -10.021], [-1.266, 0.724, -10.018], [-8.812, 0.728, -8.483], [-5.032, 2.911, -8.473], [-3.776, 0.727, -8.48], [-10.077, -1.45, -8.484], [-2.512, 2.908, -8.483], [-7.556, -1.449, -8.476], [-6.293, 0.725, -8.476], [-11.327, 0.724, -8.48], [-1.264, 0.727, -8.479], [-10.073, 1.456, -7.968], [-8.816, -0.725, -7.963], [-3.771, 3.636, -7.96], [-1.259, 3.635, -7.964], [-11.331, -0.728, -7.964], [-7.554, 1.453, -7.969], [-2.518, 1.455, -7.963], [-5.033, 1.453, -7.965], [-6.295, -0.725, -7.958], [-10.07, 1.454, -6.425], [-11.332, -0.727, -6.423], [-1.262, 3.634, -6.423], [-8.812, -0.725, -6.421], [-3.781, -0.728, -6.418], [-7.556, 1.452, -6.428], [-2.521, 1.457, -6.42], [-5.039, 1.454, -6.425], [-6.293, -0.731, -6.42], [-5.039, 0.002, -5.907], [-3.782, 2.179, -5.906], [-0.002, 4.36, -5.916], [-7.551, -0.0, -5.909], [-2.522, 0.001, -5.912], [-6.298, 2.178, -5.908], [-10.072, 0.0, -5.912], [-8.813, 2.181, -5.913], [-1.259, 2.182, -5.91], [-5.037, -0.001, -4.364], [-8.818, 2.178, -4.371], [-7.556, -0.004, -4.365], [-3.777, 2.179, -4.364], [-2.518, 0.001, -4.368], [-0.003, 0.001, -4.372], [-10.075, 0.001, -4.368], [-6.299, 2.183, -4.366], [-1.26, 2.182, -4.367], [-5.036, 2.905, -3.852], [-2.519, 2.908, -3.853], [-3.777, 0.725, -3.852], [-0.002, 2.91, -3.853], [-1.26, 0.729, -3.852], [-8.814, 0.726, -3.853], [-10.074, -1.454, -3.854], [-6.298, 0.729, -3.853], [-7.562, -1.458, -3.852], [-5.036, 2.907, -2.313], [-2.518, 2.907, -2.313], [-3.777, 0.727, -2.313], [0.0, 2.907, -2.313], [-1.259, 0.727, -2.313], [-8.812, 0.727, -2.313], [-10.071, -1.454, -2.313], [-6.294, 0.727, -2.313], [-7.553, -1.454, -2.313], [-3.777, -0.727, -1.799], [-1.259, 3.634, -1.799], [-2.518, 1.454, -1.799], [-10.071, 1.454, -1.799], [0.0, 1.454, -1.799], [-7.553, 1.454, -1.799], [-8.812, -0.727, -1.799], [-5.036, 1.454, -1.799], [-6.294, -0.727, -1.799], [-3.777, -0.727, -0.257], [-1.259, 3.634, -0.257], [-2.518, 1.454, -0.257], [-10.071, 1.454, -0.257], [0.0, 1.454, -0.257], [-7.553, 1.454, -0.257], [-8.812, -0.727, -0.257], [-5.036, 1.454, -0.257], [-6.294, -0.727, -0.257], [-2.518, 0.0, 0.257], [0.0, 4.361, 0.257], [-1.259, 2.18, 0.257], [-8.812, 2.18, 0.257], [-10.071, 0.0, 0.257], [-6.294, 2.18, 0.257], [-7.553, 0.0, 0.257], [-3.777, 2.18, 0.257], [-5.036, 0.0, 0.257], [-2.518, 0.0, 1.799], [0.0, 4.361, 1.799], [-1.259, 2.18, 1.799], [-8.812, 2.18, 1.799], [-10.071, 0.0, 1.799], [-6.294, 2.18, 1.799], [-7.553, 0.0, 1.799], [-3.777, 2.18, 1.799], [-5.036, 0.0, 1.799], [-1.259, 0.727, 2.313], [-10.071, -1.454, 2.313], [0.0, 2.907, 2.313], [-7.553, -1.454, 2.313], [-8.812, 0.727, 2.313], [-5.036, 2.907, 2.313], [-6.294, 0.727, 2.313], [-2.518, 2.907, 2.313], [-3.777, 0.727, 2.313], [-1.258, 0.721, 3.855], [-10.072, -1.456, 3.853], [-0.001, 2.905, 3.854], [-7.557, -1.459, 3.855], [-8.815, 0.726, 3.852], [-5.036, 2.906, 3.852], [-6.299, 0.721, 3.853], [-2.52, 2.906, 3.855], [-3.777, 0.73, 3.854], [-3.779, -0.725, 4.365], [-10.073, 1.452, 4.367], [-1.26, 3.629, 4.369], [-11.33, -0.73, 4.368], [-2.515, 1.452, 4.367], [-5.041, 1.452, 4.363], [-8.815, -0.727, 4.366], [-7.556, 1.448, 4.369], [-6.296, -0.732, 4.366], [-10.074, 1.449, 5.909], [-2.517, 1.448, 5.909], [-11.332, -0.732, 5.912], [-3.776, 3.626, 5.908], [-1.262, 3.63, 5.911], [-6.292, -0.733, 5.908], [-5.034, 1.447, 5.904], [-7.556, 1.447, 5.908], [-8.815, -0.734, 5.908], [-0.003, 4.355, 6.424], [-8.814, 2.173, 6.424], [-6.294, 2.171, 6.418], [-7.554, -0.007, 6.416], [-2.519, -0.004, 6.424], [-10.074, -0.006, 6.421], [-1.262, 2.176, 6.422], [-3.776, 2.171, 6.424], [-5.033, -0.005, 6.419], [-8.807, 2.173, 7.965], [-7.549, -0.005, 7.954], [-6.297, 2.175, 7.96], [-10.076, -0.007, 7.963], [-2.518, -0.004, 7.965], [0.003, 4.357, 7.967], [-1.259, 2.177, 7.964], [-3.777, 2.173, 7.967], [-5.033, -0.013, 7.96], [-7.552, -1.452, 8.474], [-10.063, -1.46, 8.48], [-1.255, 0.723, 8.479], [-5.04, 2.896, 8.48], [-2.522, 2.903, 8.478], [-0.005, 2.902, 8.484], [-8.813, 0.714, 8.474], [-3.775, 0.718, 8.481], [-6.288, 0.719, 8.472], [-7.554, -1.458, 10.007], [-1.252, 0.725, 10.021], [-6.295, 0.715, 10.012], [-2.53, 2.902, 10.018], [-8.815, 0.717, 10.013], [-10.063, -1.464, 10.024], [-5.048, 2.894, 10.024], [-0.006, 2.897, 10.027], [-3.777, 0.714, 10.027], [-7.554, 1.456, 10.513], [-10.083, 1.436, 10.524], [-5.029, 1.432, 10.529], [-1.282, 3.636, 10.534], [-2.501, 1.454, 10.536], [-6.308, -0.734, 10.545], [-11.31, -0.742, 10.544], [-8.802, -0.733, 10.542], [-3.801, 3.615, 10.547], [-7.553, 1.502, 11.88], [-10.106, 1.376, 11.899], [-5.003, 1.372, 11.906], [-1.338, 3.7, 11.925], [-2.448, 1.513, 11.928], [-3.856, 3.585, 11.952], [-11.258, -0.773, 11.948], [-6.327, -0.729, 11.957], [-8.784, -0.73, 11.954], [-7.561, 0.272, 13.341], [-9.872, -1.757, 13.361], [-5.253, 2.601, 13.366], [-3.001, 0.326, 13.376], [-0.797, 2.505, 13.374], [-7.562, 2.473, 15.195], [-9.838, 0.409, 15.203], [-5.291, 0.405, 15.205], [-0.768, 0.327, 15.216], [-3.027, 2.508, 15.219], [-7.564, 0.352, 17.288], [-5.297, 2.531, 17.3], [-0.766, 2.532, 17.313], [-9.829, -1.83, 17.298], [-3.031, 0.351, 17.313], [-9.825, 0.35, 19.424], [-7.564, 2.531, 19.418], [-3.034, 2.531, 19.433], [-0.762, 0.35, 19.433], [-5.303, 0.35, 19.424], [-0.762, 2.53, 21.387], [-9.821, -1.83, 21.381], [-5.306, 2.53, 21.385], [-3.037, 0.35, 21.38], [-7.563, 0.35, 21.384], [-9.824, 0.349, 23.343], [-7.563, 2.529, 23.35], [-3.036, 2.53, 23.338], [-0.764, 0.349, 23.336], [-5.302, 0.349, 23.346], [-0.766, 2.53, 25.457], [-9.83, -1.831, 25.469], [-5.298, 2.531, 25.474], [-3.032, 0.349, 25.459], [-7.563, 0.348, 25.482]]}}], "run_times": ["structure search with the learned potential PET-MAD (261 atoms): 1,300 s on 16 vCPUs (AMD EPYC).", "r²SCAN relaxation in our DFT code (261 atoms): 671 s on 16 vCPUs (AMD EPYC).", "r²SCAN single point in our DFT code (261 atoms): 1,064 s on 16 vCPUs (AMD EPYC)."]}